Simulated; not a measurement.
{"series": "the Ti 2p line of Ti that is bonded to three N, one Hf and one O at an interface, from that of the TiN electrode there, by the stack", "what_changes": "the stack, and the atom's own place and strain", "about": "These values are gathered from the members' own records, and the series may have further members that aren't given here. A pair of members is compared in the methods that have both. The methods disagree on it if two put it in opposite orders, each by more than any stated margin, and it's otherwise too close to tell if one is within that margin. Signs are counted likewise. A percentage is null where the mean size is within the margin. Agreement between methods doesn't show that they're right.", "quantities": [{"quantity": "its shift, in eV", "methods_and_checks": ["XPS binding energies by ΔSCF in VASP 6.6.1, with plane waves to 420 eV and PAW potentials, in the meta-GGA r²SCAN, the meta-GGA LAK and the GGA PBEsol, each self-consistent. A binding energy is the total energy with one core electron taken from one atom, less the ground state's, with the atoms held. The valence electrons relax about the hole. The hole is spherical and has no spin, and the other core electrons are frozen, so there are no multiplets, spin–orbit splittings, satellites or widths. The structures were relaxed beforehand in our DFT code's r²SCAN. The runs have the one k-point (¼, ¼, 0), 0.2 eV of Gaussian smearing and no spin. The electron goes to the Fermi level, so the cell stays neutral. The hole's periodic images are removed by this study's own model of a Gaussian charge between grounded plates, with the oxide's calculated optical permittivity. The metal's electrons screen the hole, partly on its own atom, whose gain is counted in the bands within about 1 eV of the Fermi level. Holes are made only in the metal and within about 5.5 Å of it, since in so small a cell a further one and its images can pull the oxide's conduction band down to the Fermi level. Each binding energy is calculated as a difference from the same line in a gas, and put on an absolute scale by the measured Ti 2p₃/₂ at 465.4 eV in TiCl₄ (as given in Kahk, Faraday Discuss., 236, 364, 2022). A shift uses no measured value. Against measurements, this study's HSE06 values (r²SCAN's at metals) were off on average by 0.32 eV (28.4%) in 55 shifts of atoms at interfaces or defects (with the right sign in 50 of the 51 of 0.3 eV or more), 0.33 eV (12.1%) in 16 shifts between layers (with the right sign in 16 of the 16 of 0.3 eV or more) and 0.42 eV (42% of a typical shift of 1 eV) in 38 lines counted from another element's or from a metal's Fermi level. Our marks are 25% with nine right signs in ten for each of the first two groups, and 0.5 eV for the third. By those, the first misses. Without GeO₂'s values, whose miss led us to change Ge's PAW file, the first group was 0.29 eV (26.6%) off, and the first misses. 49 more measured values have no calculated one. A measured peak's assignment to a bonding is itself often inferred, and some were measured on another shell, as Ga's and Ge's 3d. As a test of the frozen core, HSE06's shifts between gas molecules were set against all-electron ΔSCF in PySCF: Ti 2p was, in one shift, 0.29 eV (7%) too large. Each value is one atom's, in one small model, and atoms of one bonding differ by a few tenths of an eV in a glass. The core is frozen but for the hole."], "members": [{"member": "Ti10 in a stack of orthorhombic Hf₀.₅Zr₀.₅O₂ between TiN(111) electrodes, in the electrode's outer plane at interface 2", "r²SCAN": -0.44, "LAK": -0.4, "PBEsol": -0.46}, {"member": "Ti13 in a stack of monoclinic HfO₂(001) between TiN(111) electrodes, in the electrode's outer plane at interface 2", "r²SCAN": -0.81, "LAK": -0.79, "PBEsol": -0.81}], "agreement": {"margin": 0.1, "all methods": {"on_each_member's_sign": {"agree": 2, "disagree": 0}, "on_each_pair's_order": {"agree": 1, "disagree": 0}}, "LAK against r²SCAN": {"on_each_member's_sign": {"agree": 2, "disagree": 0}, "on_each_pair's_order": {"agree": 1, "disagree": 0}, "mean_difference": 0.03, "mean_absolute_difference_as_percent_of_the_mean_size": 4.8, "mean_absolute_difference_in_changes_between_members_as_percent_of_their_mean_size": 5.4}, "PBEsol against r²SCAN": {"on_each_member's_sign": {"agree": 2, "disagree": 0}, "on_each_pair's_order": {"agree": 1, "disagree": 0}, "mean_difference": -0.01, "mean_absolute_difference_as_percent_of_the_mean_size": 1.6, "mean_absolute_difference_in_changes_between_members_as_percent_of_their_mean_size": 5.4}}}]}